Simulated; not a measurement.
{"formula": "RhF3", "space_group": "R-3c", "property": "point defect", "of": {"defect": "Fe on Rh's site"}, "method": {"name": "r²SCAN supercell at one k-point, searched from several starting structures in PBEsol, corrected for its size, and set against HSE06's band edges", "program": "VASP 6.6.1, with our DFT code for the band edges and the permittivity, and pydefect 0.10.1 for the correction", "known_error": "Twenty-nine levels of Ti to Cu, nearly all in tetrahedral semiconductors, were 0.2 eV from measured ones on average, but both in gaps of over 3.5 eV were 0.8 too high; formation energies were 0.5 eV off for Schottky and Frenkel pairs, nearly all in halides, and a like calculation of neutral oxygen vacancies was 0.8 eV off."}, "notes": ["Charges from +1 to −3 were calculated, in a supercell of 64 atoms whose images lie 9.8 Å apart. There, at one mean-value k-point, away from Γ, VASP relaxed 24 defect structures with PBEsol, and then, with r²SCAN, the best at each charge that the defect held. A relaxation stops, often at its first step in the second functional, once it is predicted to gain under 4 meV more in the first or 8 meV in the second, and that gain is counted. One that runs out of steps may have up to 50 meV left. The size correction (after Kumagai and Oba) uses a static permittivity of 6.4 to 7.3 by axis.", "Where Fe has a partly filled d or f shell, its levels are less sure, since r²SCAN misplaces such a shell.", "F₂ is taken as no richer than at 1000 K and 1 bar, and all else is at 0 K.", "The remaining notes are on the crystal's structure and ground state.", "In our tests on compounds of Rh, Ir, Pd, Pt or Au with oxygen or a halogen, the gap in r²SCAN was typically 30 to 50% narrower than HSE06's, which may itself be too wide."], "caution": "Some of these results are doubtful; see the notes after them.", "structure": {"cell": {"a": 4.884, "c": 13.603}, "sites": [["Rh", "6b", 0, 0, 0], ["F", "18e", 0.3344, 0, 0.25]], "relaxed_in": "r²SCAN", "starting_structure": "a measured one from the Crystallography Open Database"}, "values": {"host_band_gap_eV": 3.15, "stable_charges": [0], "transition_levels": [], "formation_energy_with_fermi_level_at_valence_band_top_eV": {"0": 0.21, "-1": 3.36}, "formation_energy_with_fermi_level_in_mid_gap_eV": 0.21, "growth_for_these_energies": {"favours_the_defect": "most", "chemical_potentials_from_elements_at_0_K_eV": {"Fe": -3.24, "Rh": 0.0}, "in_equilibrium_with": ["solid FeF₃ from the Materials Project"]}, "unpaired_electrons": {"0": 5}}, "ground_state": {"method": "r²SCAN", "program": "our DFT code", "energy_above_hull_meV_per_atom": 0, "magnetic_order": "none"}, "notes_on_the_results": {"notes": ["Aligned by the mean electrostatic potential, HSE06's valence-band top lies 1.29 eV below r²SCAN's, and its conduction-band bottom 0.55 eV above r²SCAN's, whose gap is 1.31 eV with the supercell's settings. Unless it is said below, a deep level stays put while those edges move, so its depth changes by that edge's shift.", "The defect is neutral at every Fermi level, with no level in the gap. No negative state was found to be stable in the gap (though the crossing (0/−1) lies only 0.01 eV inside the conduction band).", "At a charge of 0, with five unpaired electrons and 85% of the atoms' spin on one Fe, it has 6 F at 1.94 Å, where Rh had 6 F at 1.98 Å.", "These numbers aren't settled, and are only for information. With the Fermi level at the valence-band top, the formation energy came out at 4.02 eV at a charge of +1.", "At a charge of −1, where it isn't stable, the last carriers may be the band's own, which only so small a cell holds near the defect. Only the nearest neighbours are listed, so longer bonds may be left out. In such a compound of Rh, HSE06's gap may be too wide as well as too narrow, and the levels' depths err with it. The edges' error also passes into the formation energies of charged states, and of those with a shallow or localised carrier."]}, "run_times": {"this_property": ["Our DFT code, r²SCAN single point (8 atoms, 100 k-points): 7 s on 4 vCPUs (AMD EPYC).", "Our DFT code, HSE06 single point with band energies (8 atoms, 196 k-points, bands at 3 k-points): 42 s on 16 vCPUs (AMD EPYC).", "Our DFT code, r²SCAN single point with band energies (8 atoms, 6×6×6 k-mesh, bands at 4 k-points): 7 s on 4 vCPUs (AMD EPYC).", "Our DFT code, r²SCAN DFPT Γ-point phonons, permittivity and Born charges with their ground state (8 atoms, 196 k-points, further k-points of its own for the field's response): 19 s on 16 vCPUs (AMD EPYC).", "pydefect, finite-size charge corrections, 23 runs: 2 to 3 s each on 4 vCPUs, summing to 47 s.", "Its runs, timed or not, include those on the perfect crystal, and any on an element, but not those behind its hull of competing phases."]}}